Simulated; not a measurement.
{"formula": "La2NiGe3", "space_group": "Pmm2", "property": "relaxed structure and formation energy", "method": {"name": "r²SCAN", "program": "dft", "known_error": "On alloys and other crystals with few anions or none in our tests, it missed measured formation enthalpies by 0.05 eV per atom and volumes by 1.5% on average. Its competing phases and elements may have used any of our builds. Put on one zero, their energies agreed within 0.13 meV per atom in nine of ten, but about one magnetic run in fifty ended in another state."}, "notes": ["A learned potential took the relaxation's first steps, and DFT finished it. No distortion of lower symmetry was looked for, except any that an order of spins or orbitals brings, so the crystal may be unstable against one.", "The hull is built from a list of measured and predicted phases of these elements, in the same method. Most of those were relaxed by a learned potential and then loosely by DFT, which in a few left the potential's cell as it was.", "In our tests the cohesive energies of 22 transition metals missed by 0.4 eV per atom on average, and a compound carries its elements' errors in proportion.", "The states at the Fermi level are averaged over about 0.1 eV.", "A label such as La1 counts that element's sites, in the structure's order.", "The formation energy is relative to double hcp La, ferromagnetic fcc Ni and diamond Ge."], "values": {"formation_energy_eV_per_atom": -0.842, "energy_above_hull_meV_per_atom": 37, "cohesive_energy_eV_per_atom": 4.87, "band_gap_eV": 0.0, "states_at_fermi_level_per_eV_per_atom": 0.37, "unenhanced_sommerfeld_coefficient_mJ_per_K2_per_mol_of_atoms": 0.88, "density_g_per_cm3": 6.88, "volume_Å3_per_atom": 22.3, "magnetic_order": "none", "dimensions_of_bonding": 3, "is_polar": true, "nearest_neighbours_Å": {"Ni–Ge": 2.32, "Ge–Ge": 2.53, "La–Ge": 3.14, "La–Ni": 3.16}, "neighbours": {"La1": "2 Ni at 3.16 Å and 10 Ge (4 at 3.27, 4 at 3.32 and 2 at 3.40 Å)", "La2": "8 Ge (2 at 3.14, 4 at 3.21 and 2 at 3.27 Å) and 4 Ni at 3.31 Å", "Ni": "3 Ge (1 at 2.32 and 2 at 2.33 Å) and 6 La (2 at 3.16 and 4 at 3.31 Å)", "Ge1": "1 Ni at 2.32 Å, 2 Ge at 2.55 Å and 6 La (4 at 3.21 and 2 at 3.40 Å)", "Ge2": "2 Ni at 2.33 Å, 1 Ge at 2.53 Å and 6 La (2 at 3.14 and 4 at 3.32 Å)", "Ge3": "3 Ge (1 at 2.53 and 2 at 2.55 Å) and 6 La at 3.27 Å"}, "lowest_mixture_of_other_formulas": [{"formula": "LaNiGe2", "space_group": "Cmcm", "share_of_atoms": 0.667, "formation_energy_eV_per_atom": -0.809, "structure_is_from": "the Materials Project"}, {"formula": "LaGe", "space_group": "Cmcm", "share_of_atoms": 0.333, "formation_energy_eV_per_atom": -0.942, "structure_is_from": "the Materials Project"}], "energy_above_that_mixture_meV_per_atom": 12}, "measured": ["Measured on La2NiGe3 (AlB2-derived hexagonal): band gap 0 eV (a metal, no gap).", "Measured on La2NiGe3 (AlB2-derived hexagonal, P6/mmm): band gap 0 eV (a metal, no gap)."], "structure": {"cell": {"a": 4.244, "b": 4.365, "c": 7.222}, "sites": [["La", "1a", 0, 0, 0], ["La", "1c", 0.5, 0, 0.4976], ["Ni", "1b", 0, 0.5, 0.3171], ["Ge", "1b", 0, 0.5, 0.6388], ["Ge", "1d", 0.5, 0.5, 0.1842], ["Ge", "1d", 0.5, 0.5, 0.8339]], "relaxed_in": "r²SCAN", "before_relaxation": {"source": "a calculated one from the Alexandria database", "space_group": "Pmm2", "cell": {"a": 4.284, "b": 4.331, "c": 7.272}, "sites": [["La", "1a", 0, 0, 0], ["La", "1c", 0.5, 0, 0.4983], ["Ni", "1b", 0, 0.5, 0.3174], ["Ge", "1b", 0, 0.5, 0.6406], ["Ge", "1d", 0.5, 0.5, 0.1845], ["Ge", "1d", 0.5, 0.5, 0.8347]]}}, "notes_on_the_results": {"notes": ["The crystal lies 37 meV per atom above another structure of this formula, one built by analogy with a form of Ce₂NiGe₃, in space group P6/mmm. That structure has a formation energy of −0.878 eV per atom and 22.2 Å³ per atom, and is listed with 12 atoms in its primitive cell. On its own mesh of k-points, that structure's gap is zero in r²SCAN.", "No lower state came from starting with parallel or opposed spins."]}, "run_times": {"relaxation_and_ground_state": ["The learned potential PET-OMat, first guess at the structure, which DFT may not use (6 atoms): 9 s on 4 vCPUs (AMD EPYC).", "r²SCAN single point, 14 runs: from 18 s (6 atoms, 64 k-points, spin-polarised) to 67 s (12 atoms, 144 k-points, spin-polarised, light settings) on 4 vCPUs (Intel Xeon), summing to 9.1 min.", "r²SCAN relaxation (6 atoms, 280 k-points, 5 steps): 32 s on 4 vCPUs (Intel Xeon).", "r²SCAN single point with band energies (6 atoms, 336 k-points, bands at 290 k-points): 14 s on 16 vCPUs (Intel Xeon).", "Together these used 43 vCPU-minutes."]}}